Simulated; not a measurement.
{"formula": "HfSnS4", "space_group": "P2/m", "property": "band gap under pressure", "method": {"name": "r²SCAN+rVV10, from cells of slightly less and more volume with the shape and atoms relaxed, at 0 K", "program": "dft", "known_error": "In our tests of r²SCAN on nine mostly stiff crystals without moments, the gap's dE/d ln V was on average 1.0 eV from the measured one and its dE/dP 7 meV per GPa, though a soft crystal's error per GPa can be many times that."}, "notes": ["Its molecules, chains or layers are only weakly bound to one another, so the modulus, and any slope per GPa, is rough.", "The slopes leave out spin–orbit coupling, which can change them."], "caution": "The crystal's structure or ground state is in some doubt; see the notes after the results.", "values": {"gap_slope_with_pressure_meV_per_GPa": -156, "gap_slope_with_log_volume_eV": 4.08, "least_direct_gap_slope_with_log_volume_eV": 3.15, "hydrostatic_bulk_modulus_GPa": 26.1}, "structure": {"cell": {"a": 6.377, "b": 3.636, "c": 5.933, "beta": 91.24}, "sites": [["Hf", "1a", 0, 0, 0], ["Sn", "1e", 0.5, 0.5, 0], ["S", "2m", 0.3311, 0, 0.7555], ["S", "2n", 0.1645, 0.5, 0.2454]], "relaxed_in": "r²SCAN+rVV10", "starting_structure": "a calculated one from the Alexandria database"}, "ground_state": {"method": "r²SCAN+rVV10", "program": "dft", "energy_above_hull_meV_per_atom": 60, "band_gap_eV": 0.31, "band_gap_with_spin_orbit_eV": 0.31, "magnetic_order": "none"}, "notes_on_the_results": {"notes": ["With 1% less and more volume (steps of 0.01 in ln V), and the shape and atoms relaxed, the pressure changes by +0.27 and −0.25 GPa, which is a bulk modulus of 26.1 GPa. Each 1% of volume changes a by 0.11%, b by 0.10% and c by 0.78%, and the angles too.", "The r²SCAN+rVV10 gap changes by −41 meV when squeezed and by +40 meV when stretched, so dE/d ln V is 4.08 eV and dE/dP is −156.4 meV per GPa.", "The least direct gap changes by −32 meV when squeezed and by +31 meV when stretched, so its dE/d ln V is 3.15 eV and its dE/dP is −120.9 meV per GPa.", "The remaining notes are on the crystal's structure and ground state.", "In r²SCAN+rVV10, a gap as narrow as this crystal's is often half the real one, or less."]}, "run_times": {"this_property": ["r²SCAN+rVV10 relaxation in a fixed cell, 7 runs (6 atoms, 280 k-points): from 6 s (1 step) to 14 s (5 steps) on 16 vCPUs (AMD EPYC), summing to 73 s.", "r²SCAN+rVV10 single point with band energies, 3 runs (6 atoms, 168 k-points): from 9 s (bands at 48 k-points) to 11 s (bands at 70 k-points) on 4 vCPUs (AMD EPYC), summing to 30 s.", "Together these used 21 vCPU-minutes."]}}